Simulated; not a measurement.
{"formula": "Na3PS4", "space_group": "P-42_1c", "property": "relaxed structure and ground state", "method": {"name": "r²SCAN0", "program": "dft", "in_general": "The crystal is relaxed with density functional theory in a plane-wave PAW code, using r²SCAN0, a hybrid of r²SCAN with a quarter of exact exchange, with spin. DFT starts from a learned potential's guess (PET-MAD or PET-OMat) where that lies near the starting structure, and from the starting structure too where the guess goes far. A few collinear magnetic orders are tried wherever a moment survives, and the relaxation keeps the starting symmetry unless such an order lowers it. All this is at 0 K, for perfectly ordered crystals, without zero-point energy, spin–orbit coupling, a Hubbard U or long-range dispersion forces. Here r²SCAN relaxes each crystal first and searches its magnetic orders. r²SCAN0 then relaxes it again on a coarser k-mesh, and its energy is corrected to the usual mesh by the change that r²SCAN shows between the two. In HSE06, where we tested it, that leaves an error of about 2 meV per atom in an insulator, and up to 20 in a metal. Where both functionals give a crystal no moments and a gap of over 0.15 eV, and r²SCAN shows that the coarser mesh displaces its structure, that is corrected in the same way.", "caveats": ["r²SCAN0 is meant for wide gaps. In our tests, those that it put under 5 eV were 0.8 eV too wide on average."]}, "structure": {"cell": {"a": 6.912, "c": 7.098}, "sites": [["Na", "2a", 0, 0, 0], ["Na", "4d", 0, 0.5, 0.085], ["P", "2b", 0, 0, 0.5], ["S", "8e", 0.1505, 0.1905, 0.3355]], "relaxed_in": "r²SCAN0", "starting_structure": "a measured one from the Crystallography Open Database", "before_relaxation": {"space_group": "P-42_1c", "cell": {"a": 6.959, "c": 7.083}, "sites": [["Na", "2a", 0, 0, 0], ["Na", "4d", 0, 0.5, 0.0719], ["P", "2b", 0, 0, 0.5], ["S", "8e", 0.1545, 0.1859, 0.3339]]}}, "values": {"volume_Å3_per_atom": 21.19, "density_g_per_cm3": 2.23, "formation_energy_eV_per_atom": -1.099, "band_gap_eV": 4.41, "least_direct_gap_eV": 4.41, "magnetic_order": "none"}, "measured": ["Measured at 300 K: a = 6.959 Å and c = 7.083 Å (Nishimura et al., Journal of Materials Chemistry A, 2017; COD 7229732). The relaxed volume is 1.1% smaller. In the measured cell, the relaxed fractional coordinates put every atom within 0.10 Å of its measured place."], "notes_on_the_results": {"notes": ["Relaxed Na₃PS₄: space group P-42_1c, 16 atoms in the primitive cell, 21.19 Å³ per atom, 2.23 g/cm³", "Neighbours: Na1 has 8 S (4 at 2.91 and 4 at 3.43 Å) [NaS₈ triangular dodecahedron]. Na2 has 6 S (2 at 2.81 and 4 at 2.97 Å). P has 4 S at 2.04 Å. S has 1 P at 2.04 Å and 5 Na (4 at 2.81 to 2.97 and 1 at 3.43 Å). The shortest Na–Na distance is 3.51 Å and Na–P 3.51 Å.", "Formation energy: −1.099 eV per atom, from bcc Na (space group Im-3m), black P (space group Cmce; measured enthalpies usually start from red P or else from white P, which lies higher) and orthorhombic S₈ (space group Fddd).", "Magnetism: no moments.", "r²SCAN had relaxed the crystal to 21.32 Å³ per atom.", "Band gap (r²SCAN0): 4.41 eV, direct, at Γ. On this structure r²SCAN's gap is 2.75 eV, and direct. r²SCAN0 is meant for wide gaps. In our tests, those that it put under 5 eV were 0.8 eV too wide on average."]}, "run_times": {"this_calculation": ["r²SCAN single point, 4 runs (16 atoms): from 10 s (36 k-points, spin-polarised) to 27 s (108 k-points) on 4 vCPUs, summing to 72 s.", "r²SCAN relaxation (16 atoms, 36 k-points, 5 steps): 11 s on 4 vCPUs (AMD EPYC).", "r²SCAN0 relaxation (16 atoms, 3×3×3 k-mesh, 4 steps): 44 s on 16 vCPUs (Intel Xeon).", "r²SCAN single point with band energies (16 atoms, 36 k-points, bands at 42 k-points): 10 s on 16 vCPUs (Intel Xeon).", "r²SCAN single point with band energies (16 atoms, 36 k-points, bands at 3 k-points): 17 s on 4 vCPUs (Intel Xeon).", "r²SCAN0 single point (16 atoms, 32 k-points): 22 s on 16 vCPUs (Intel Xeon).", "Together these used 27 vCPU-minutes."]}}